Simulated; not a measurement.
{"formula": "YZn5", "space_group": "P6_3/mmc", "property": "orbital make-up of the electronic states", "method": {"name": "r²SCAN, with Löwdin's projections of the states", "program": "our DFT code", "known_error": "In our tests on 61 crystals, our DFT code and VASP agreed within 0.05 eV on a centre and 1 point on a share nine times in ten, but another choice of orbitals often changes a share by 10 to 60% of itself, and typically moves a centre by 0.1 eV, or by 0.3 for an early metal's d and 0.7 for a metal's p."}, "notes": ["Our DFT code projects the states on free atoms' orbitals, made orthogonal by Löwdin's method, and our own script averages over energy, so counts and shares are approximate.", "A shell's centre is the mean energy of the middle 80% of its filled states, over all its element's atoms, and its marks are the means around their 10% and 90% points. Its count includes its share of the bonds, so a formally empty shell has one too.", "In our tests against measurement (in arXiv:1505.05245 and arXiv:2007.11150), r²SCAN put the d states of Zn and Cd 1.6 to 3.2 eV too high.", "Energies are from the Fermi level, and states are counted down to −17 eV. A shell may have gaps between its marks, so its centre is a mean and needn't be a level. Weight in a distant band can pull a mark far out, and the centre too.", "Densities of states are of both spins, and are converged to about 5%, except beside narrow peaks and in dips. Those at the Fermi level are averaged over about 0.1 eV, so beside a steep edge they take in its tail.", "The d shell of Y is wide enough to take in part of the neighbours' states, so its weight in the filled states and at the Fermi level can be too high.", "The remaining notes are on the crystal's structure and ground state.", "A real form can lie above another if it is made at high pressure or temperature. DFT can also misrank two forms, as r²SCAN puts rutile above anatase, and hcp Co above bcc."], "caution": "Some of these results are doubtful; see the notes after them.", "structure": {"cell": {"a": 8.796, "c": 8.949}, "sites": [["Y", "6h", 0.1879, 0.3758, 0.25], ["Zn", "2a", 0, 0, 0], ["Zn", "4f", "1/3", "2/3", 0.0121], ["Zn", "6g", 0.5, 0, 0], ["Zn", "6h", 0.5684, 0.1368, 0.25], ["Zn", "12k", 0.162, 0.324, 0.5926]], "relaxed_in": "r²SCAN", "starting_structure": "a calculated one from the Materials Project"}, "values": {"filled_shells": {"Y 4d": {"electrons_per_atom": 2.9, "centre_eV": -2.1, "lower_mark_eV": -6.4, "upper_mark_eV": -0.3}, "Zn 3d": {"electrons_per_atom": 10.0, "centre_eV": -7.66, "lower_mark_eV": -8.3, "upper_mark_eV": -7.1}}, "states_at_the_fermi_level_per_eV_per_atom": 0.25, "mean_states_per_eV_per_atom_in_ranges_from_the_fermi_level": {"−1.5 to 0 eV": 0.39, "−0.3 to 0 eV": 0.32, "0 to 0.3 eV": 0.23, "0 to 1.5 eV": 0.29}, "shares_at_the_fermi_level_percent": {"Y 4d": 49, "Zn 3d": 2, "the rest": 49}, "states_at_the_fermi_level_per_eV_per_atom_of_its_element": {"Y 4d": 0.74, "Zn 3d": 0.006}}, "ground_state": {"method": "r²SCAN", "program": "our DFT code", "energy_above_hull_meV_per_atom": 18, "magnetic_order": "none"}, "notes_on_the_results": {"notes": ["Within 1.5 eV of the Fermi level the density of states, per eV and atom and averaged over about 0.1 eV, is highest (0.51) at −1.10 eV. It stays above half of that from −2.68 to −0.03 eV, which reaches beyond those 1.5 eV. Within 1.5 eV of the Fermi level it is lowest (0.23) at +0.20 eV.", "The rest of the states lies in shells that aren't named, such as most elements' outer s, or in no orbital, as between the atoms. At the Fermi level it is so large that the named shells are a poor description. Most metals' empty p shells aren't projected on, so their neighbours' counts and shares take in part of that weight.", "The remaining notes are on the crystal's structure and ground state.", "The crystal lies 18 meV per atom above another structure of this formula, one from the Materials Project in space group P6/mmm."]}, "run_times": {"this_property": ["Our DFT code, r²SCAN single point with density of states (36 atoms, 100 k-points, 648-point k-mesh for the density of states): 91 s on 16 vCPUs (AMD EPYC)."]}}